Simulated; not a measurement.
{"formula": "TiN", "space_group": "Fm-3m", "property": "Raman spectrum", "method": {"name": "harmonic modes at Γ, from force constants by perturbation theory in r²SCAN", "program": "The DFT code, with our own scripts for the modes and their symmetries", "known_error": "In our tests on 8 metals, half of 23 measured Raman lines were met within 2.1%, but three were 13 to 15% off."}, "notes": ["The k-points can move a metal's low modes far: in our tests a denser mesh raised one by half in one metal, and made a large imaginary one real in another."], "values": {"lines_allowed_by_symmetry": 0, "strongest_line_cm-1": null, "strongest_line_percent_of_area": null, "strongest_line_efficiency_1e-9_per_cm_per_sr": 0, "total_efficiency_1e-9_per_cm_per_sr": 0, "lines": [], "optical_modes_by_where_symmetry_allows_them": {"infrared": "T1u"}}, "structure": {"cell": {"a": 4.232}, "sites": [["Ti", "4a", 0, 0, 0], ["N", "4b", 0.5, 0.5, 0.5]], "relaxed_in": "r²SCAN", "starting_structure": "a measured one from the Crystallography Open Database"}, "ground_state": {"method": "r²SCAN", "program": "dft", "energy_above_hull_meV_per_atom": 0, "magnetic_order": "none"}, "notes_on_the_results": {"notes": ["There is no first-order Raman line. Weaker scattering by pairs of phonons isn't calculated.", "A separate calculation of its harmonic spectrum, by frozen waves, found no imaginary mode at its own wavevectors."]}, "run_times": {"this_property": ["r²SCAN DFPT Γ-point phonons with their ground state (2 atoms, 22×22×22 k-mesh): 43 s on 16 vCPUs (Intel Xeon)."]}}